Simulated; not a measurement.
{"formula": "Ag2CuPS4", "space_group": "I-4", "property": "refractive index and optical absorption", "method": {"name": "r²SCAN by independent particles, moved to HSE06's gap, without excitons, local fields, phonons or spin–orbit coupling", "program": "dft", "known_error": "In our tests on 54 crystals with direct gaps over 1.2 eV, it missed the refractive index measured below the gap by 3% on average, while Abbe numbers were about a quarter too high, and absorption near the edge was often only half the measured."}, "notes": ["The onsets share the error of HSE06's gap. In our tests on 80 compounds of Cu or Ag, HSE06 missed the measured gap by 0.35 eV on average, and was usually too narrow.", "The remaining notes are on the crystal's structure and ground state.", "r²SCAN puts Cu's and Ag's filled d levels too high, so such a compound's gap is typically 0.6 to 1.1 eV too narrow, and can close."], "structure": {"cell": {"a": 5.645, "c": 10.004}, "sites": [["Ag", "2a", 0, 0, 0], ["Ag", "2c", 0, 0.5, 0.25], ["Cu", "2b", 0, 0, 0.5], ["P", "2d", 0, 0.5, 0.75], ["S", "8g", 0.1926, 0.2699, 0.6308]], "relaxed_in": "r²SCAN", "starting_structure": "a calculated one from the Alexandria database"}, "values": {"refractive_index_at_long_wavelengths": 2.59, "electronic_permittivity": 6.73, "refractive_index_at_589_nm": 2.81, "refractive_index_at_589_nm_by_polarisation": {"across c": 2.81, "along c": 2.79}, "birefringence_at_long_wavelengths": 0.032, "birefringence_at_589_nm": 0.026, "abbe_number": null, "onset_of_direct_absorption_at_1_per_μm_eV": 2.55, "onset_above_band_gap_eV": 0.21, "onset_of_direct_absorption_at_10_per_μm_eV": 3.15, "direct_absorption_at_589_nm_per_μm": 0, "efficiency_of_an_ideal_solar_cell_0.5_μm_thick_by_direct_absorption_percent": 10.5}, "ground_state": {"method": "r²SCAN", "program": "dft", "energy_above_hull_meV_per_atom": 6, "magnetic_order": "none"}, "notes_on_the_results": {"notes": ["Every transition is moved up by 0.87 eV, which makes the least direct gap 2.48 eV, as in HSE06. The band gap in HSE06 is 2.34 eV, and without phonons nothing is absorbed between the two.", "The transition across r²SCAN's least direct gap, at Γ, is allowed: its Kane energy 2|p|²/m is 2.4 eV, as a mean over polarisations (3.6 across c and 0.00 along c). That is summed over the 2 transitions within about 0.03 eV of the lowest. Another strong transition lies only 0.14 eV higher, and isn't counted.", "Some polarisation reaches 1 per μm at 2.51 eV, and at 2.64 eV all of them do, a spread of 0.12 eV. By axis, it is first reached at 2.51 eV across c and 2.64 eV along c.", "Up to 9 eV, the mean ε₂, smoothed, has peaks of 4.8 at 3.4 eV, 9.4 at 4.8 eV and 6.6 at 7.9 eV.", "The mean index rises by 0.2509 from 656 to 486 nm, for an Abbe number of 7.2, which doesn't count, since the crystal absorbs at or near those wavelengths.", "Sunlight (AM1.5G) offers 8.3 mA/cm² above the band gap of 2.34 eV, of which a film 500 nm thick on a mirror, with no reflection at its front, absorbs 5.6. With only the radiative loss of a perfect absorber with that gap, a film's efficiency would be 10.5%."]}, "run_times": {"this_property": ["HSE06 single point with band energies (8 atoms, 4×4×4 k-mesh, bands at 1 k-point): 29 s on 16 vCPUs (Intel Xeon).", "r²SCAN single point with independent-particle optics, 2 runs (8 atoms, 5×5×5 k-mesh): 19 s (1 k-point for the optics, 14 empty bands) and 93 s (32 empty bands) on 4 vCPUs.", "Together these used 15 vCPU-minutes."]}}